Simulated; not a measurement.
{"formula": "Ti4MnIr", "space_group": "P4/mmm", "property": "electric field gradients and quadrupole couplings", "method": {"name": "r²SCAN", "program": "dft", "known_error": "These runs use the DFT code's usual PAW data, as the ground state did."}, "notes": ["The gradients are for atoms at rest. Vzz is the tensor's principal value of largest size. A coupling is the size of eQVzz/h, for the isotope's tabulated quadrupole moment Q (Stone, IAEA, INDC(NDS)-0833, 2021). A site's number counts its element's sites in the structure's order.", "Spin–orbit coupling is left out, which can move the gradients at and beside Ir. In our tests it moved some heavy elements' by next to nothing, and Bi's in Bi₂Se₃ by over half.", "The gradients are those of the magnetic state, whose order, uneven filling of the orbitals or slight distortion can give a site a gradient or an asymmetry that the structure's symmetry forbids. Where it makes a site's atoms differ, the largest is given. An NQR line leaves out the hyperfine field of that order, which would split it.", "The remaining notes are on the crystal's structure and ground state.", "r²SCAN can give a metal moments that are too large, or that the real one lacks, and can choose the wrong order."], "caution": "Some of these results are doubtful; see the notes after them.", "values": {"sites": {"Ti1": {"Vzz_1e21_V_per_m2": 0.26, "asymmetry": 0.0, "isotope": "49Ti", "quadrupole_coupling_size_MHz": 1.58, "highest_NQR_line_MHz": 0.339}, "Ti2": {"Vzz_1e21_V_per_m2": 2.29, "asymmetry": 0.0, "isotope": "49Ti", "quadrupole_coupling_size_MHz": 13.7, "highest_NQR_line_MHz": 2.93}, "Mn": {"Vzz_1e21_V_per_m2": 1.36, "asymmetry": 0.0, "isotope": "55Mn", "quadrupole_coupling_size_MHz": 10.9, "highest_NQR_line_MHz": 3.26}, "Ir": {"Vzz_1e21_V_per_m2": -12.5, "asymmetry": 0.0, "Vzz_axis": "along c", "isotope": "191Ir", "quadrupole_coupling_size_MHz": 247, "highest_NQR_line_MHz": 123}}}, "structure": {"cell": {"a": 3.062, "c": 9.619}, "sites": [["Ti", "2g", 0, 0, 0.3361], ["Ti", "2h", 0.5, 0.5, 0.1514], ["Mn", "1a", 0, 0, 0], ["Ir", "1d", 0.5, 0.5, 0.5]], "relaxed_in": "r²SCAN", "starting_structure": "a calculated one from the Alexandria database"}, "ground_state": {"method": "r²SCAN", "program": "dft", "energy_above_hull_meV_per_atom": 69, "magnetic_order": "antiferromagnetic"}, "notes_on_the_results": {"notes": ["By Löwdin's projections in the DFT code, Ir's d orbitals hold 8.01 electrons, and dxy + dx²−y² − (dxz + dyz)/2 − dz² is +0.03, with z along the axis of Vzz. These counts move charge from anions to cations, so they compare only between sites with like neighbours, and to about 0.03 electron. A positive imbalance makes Vzz more positive, but uneven p orbitals, which aren't counted, often outweigh it.", "The gradient at Ir is less sure than the known error says.", "At Ti1, Ti2 and Mn, a coarser mesh of k-points may change the gradient by up to a quarter, or by 0.04 × 10²¹ V/m² where it is small."]}, "run_times": {"this_property": ["r²SCAN single point with electric field gradients (12 atoms, 1,024 k-points, spin-polarised): 3.3 min on 4 vCPUs (Intel Xeon).", "r²SCAN single point with electric field gradients on a coarser k-mesh as a check (12 atoms, 512 k-points, spin-polarised): 4.6 min on 4 vCPUs (Intel Xeon).", "r²SCAN single point (12 atoms, 512 k-points, spin-polarised): 49 s on 16 vCPUs (Intel Xeon).", "Together these used 45 vCPU-minutes."]}}